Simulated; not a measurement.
{"formula": "Sr2Cu2O5", "space_group": "Pbam", "property": "core-level shift in X-ray photoemission", "of": {"line": "Cu 2p", "reference": "copper, in space group 225"}, "method": {"name": "r²SCAN without spin–orbit coupling, with a core electron lifted to the Fermi level on one atom in a supercell of 72 atoms, and the valence electrons relaxed (ΔSCF). Our own script subtracts the reference crystal's result", "program": "VASP 6.6.1", "known_error": "In our tests on 43 lines of metals it missed the measured shifts by 0.3 eV on average, and Pd's and Pt's in intermetallics were about 0.6 too high."}, "notes": ["A positive shift is a higher binding energy than the reference's. The initial-state part is from the level's depth in the ground state, and the screening part is positive where the hole is screened less well than in the reference. Satellites, vibrations and surfaces are left out.", "The level's depth is from the crystal's own cell, and the screening part from two runs of the supercell with the same settings, with the hole and without. There the hole's atom is a species of its own, and the others may have softer PAW files.", "The reference was calculated at its measured structure."], "caution": "The crystal's structure or ground state is in some doubt; see the notes after the results.", "structure": {"cell": {"a": 5.481, "b": 10.898, "c": 3.695}, "sites": [["Sr", "4g", 0.2168, 0.1348, 0], ["Cu", "4h", 0.2436, 0.3783, 0.5], ["O", "2b", 0, 0, 0.5], ["O", "4g", 0.2022, 0.4027, 0], ["O", "4h", 0.0105, 0.732, 0.5]], "relaxed_in": "r²SCAN", "starting_structure": "a calculated one from the Materials Project"}, "values": {"binding_energy_from_the_fermi_level_eV": 931.94, "binding_energy_shift_eV": -0.76, "initial_state_part_eV": 0.58, "screening_part_eV": -1.34, "counted_from": "the Fermi level", "reference_counted_from": "the Fermi level"}, "ground_state": {"method": "r²SCAN", "program": "our DFT code", "energy_above_hull_meV_per_atom": 55, "magnetic_order": "none"}, "notes_on_the_results": {"notes": ["The remaining notes are on the crystal's structure and ground state.", "Learned potentials relaxed some other structures of this formula and put them higher, and DFT didn't calculate them, so one may still be lower.", "By the formula's charges, there are holes on its Cu or its anions, which r²SCAN may spread too far. So the real crystal may have moments or a gap, as most other salts with such holes do in our calculations."]}, "run_times": {"this_property": ["VASP, r²SCAN ground state with its core levels, 2 runs: 18 s (1 atom, 26×26×26 k-mesh) and 4.4 min (18 atoms, 420 k-points) on 16 vCPUs (AMD EPYC).", "VASP, r²SCAN ΔSCF core-level binding energy from a ground state and a core-hole run, 2 runs: 3.9 min (27 atoms, 4×4×4 k-mesh) and 46 min (72 atoms, 32 k-points) on 16 vCPUs.", "Together these used 15 vCPU-hours.", "Its runs, timed or not, include those on its reference."]}}